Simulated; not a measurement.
{"formula": "RaPaO3", "space_group": "Pnma", "property": "magnetic ground state among collinear orders", "method": {"name": "r²SCAN", "program": "dft", "known_error": "On compounds of Ce, Yb and the actinides in our tests, it told rightly whether a magnet has a net moment or is an antiferromagnet in 29 of 41, and gave moments to 30 of 43 that have no magnetic order."}, "notes": ["The moments are spins alone, and a site's is that within a sphere whose radius is about 0.4 of its atom's shortest bond.", "The values with spin–orbit coupling rest on a further run, with no atom moved and the spins started along c. All the others leave it out.", "Rough estimates, from structures that learned potentials relaxed, put some other structures of this formula higher, and DFT didn't calculate them.", "Nearly all the compounds of Ra from which the hull is built are copies of like elements' compounds, so a missing competing phase is likelier than usual.", "Few compounds of Pa have been made, so a missing competing phase is likelier than usual.", "A partly filled 5f shell has several states in r²SCAN, and a calculation can end in one that is up to 0.1 eV per atom above the lowest, with another gap and another ranking of the magnetic orders.", "The moments on protactinium are the spins alone, without the orbital moment, which opposes the spin and is usually as large or larger. The real moments on protactinium, and their order, may be quite different, or they may vanish.", "r²SCAN puts the filled 5f levels of protactinium too high and the empty ones too low, so the real gap may be much wider than r²SCAN's, as it was by 1.5 to 2 eV in our tests of three dioxides.", "With spin–orbit coupling a gap in r²SCAN is usually too narrow, so it needn't be nearer the real one than the gap without."], "caution": "Some of these results are doubtful; see the notes after them.", "structure": {"cell": {"a": 6.354, "b": 8.966, "c": 6.395}, "sites": [["Ra", "4c", 0.0079, 0.25, 0.4949], ["Pa", "4a", 0, 0, 0], ["O", "4c", 0.4939, 0.25, 0.5654], ["O", "8d", 0.2378, 0.5357, 0.7381]], "relaxed_in": "r²SCAN", "starting_structure": "a guess, made by putting other elements into another crystal's structure, with its cell estimated from like compounds, by learned potentials and a fit to DFT's volumes"}, "values": {"magnetic_order": "antiferromagnetic", "kind_of_order_is_decided_in_this_method": true, "net_moment_μB_per_formula_unit": 0.0, "site_moments_μB": {"Pa": [0.77, -0.77]}, "with_spin_orbit": {"sizes_of_spin_moments_μB": {"Pa": 0.72}}, "without_it_on_the_same_k_points": {"sizes_of_spin_moments_μB": {"Pa": 0.77}}, "list_of_orders": [{"order": "the ground state's order (spins opposed in all of the Pa–Pa pairs at 4.48 Å, all at 4.51 Å and none at 6.36 Å)", "energy_meV_per_magnetic_atom": -3.0}, {"order": "spins opposed in half of the Pa–Pa pairs at 4.48 Å, all at 4.51 Å and 2/5 at 6.36 Å", "energy_meV_per_magnetic_atom": -2.3}, {"order": "spins opposed in all of the Pa–Pa pairs at 4.48 Å, half at 4.51 Å and 2/5 at 6.36 Å", "energy_meV_per_magnetic_atom": -1.9}, {"order": "spins opposed in all of the Pa–Pa pairs at 4.48 Å, half at 4.51 Å and 3/5 at 6.36 Å", "energy_meV_per_magnetic_atom": -1.8}, {"order": "parallel spins", "energy_meV_per_magnetic_atom": 0}]}, "ground_state": {"method": "r²SCAN", "program": "dft", "energy_above_hull_meV_per_atom": 0}, "notes_on_the_results": {"notes": ["By their coarse meshes of k-points, the list's energies can be several meV off.", "Spins are opposed in all of the Pa–Pa pairs at 4.48 Å and in all at 4.51 Å. The spins form alternating (011) layers, 2.6 Å apart. The pairs that O bridges at over 140° are Pa–O–Pa at 4.48 Å (159°) and 4.51 Å (163°), all opposed.", "This is the lowest state found from 18 collinear starts. The list's distances and energies, per Pa, are from rougher runs with fewer k-points, on the structure relaxed from parallel spins. With the full k-points, and relaxed only where that promised a gain, this state lies 3.0 meV per Pa below parallel spins. Relaxing this order promised next to no gain, so its structure is the one to which the parallel start relaxed. The list leaves out further states, from −1.6 up."]}}